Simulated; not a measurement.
{"formula": "Mg4TeSe2S", "space_group": "P-4m2", "property": "point defect", "of": {"defect": "N on Te's site"}, "method": {"name": "r²SCAN+rVV10 supercell at one k-point, searched from several starting structures in PBEsol, corrected for its size, and set against HSE06's band edges", "program": "VASP 6.6.1, with our DFT code for the band edges and the permittivity, and pydefect 0.10.1 for the correction", "known_error": "Twenty-four acceptors' levels were 0.26 eV from measured ones on average, and mostly too deep; formation energies were 0.5 eV off for Schottky and Frenkel pairs, nearly all in halides, and a like calculation of neutral oxygen vacancies was 0.8 eV off."}, "notes": ["Charges from +1 to −1 were calculated, in a supercell of 48 atoms whose images lie 9.5 Å apart. There, at one mean-value k-point, away from Γ, VASP relaxed eight defect structures with PBEsol, and then, with r²SCAN+rVV10, the best at each charge that the defect held. A relaxation stops, often at its first step in the second functional, once it is predicted to gain under 4 meV more in the first or 8 meV in the second, and that gain is counted. One that runs out of steps may have up to 50 meV left. The size correction (after Kumagai and Oba) uses a static permittivity of 6.8 to 6.9 by axis.", "Only the nearest neighbours are listed, so longer bonds may be left out.", "The remaining notes are on the crystal's structure and ground state.", "The gap in r²SCAN+rVV10 is typically 20 to 30% too narrow, by our tests."], "caution": "Some of these results are doubtful; see the notes after them.", "structure": {"cell": {"a": 4.259, "c": 11.794}, "sites": [["Mg", "2g", 0, 0.5, 0.1467], ["Mg", "2g", 0, 0.5, 0.6077], ["Te", "1a", 0, 0, 0], ["Se", "2f", 0.5, 0.5, 0.2702], ["S", "1d", 0, 0, 0.5]], "relaxed_in": "r²SCAN+rVV10", "starting_structure": "a calculated one, made by putting other elements into a structure from the Materials Project or the Crystallography Open Database and relaxing it with the learned potential PET-OMat"}, "values": {"stable_charges": null, "transition_levels": null, "formation_energy_with_fermi_level_at_valence_band_top_eV": null, "formation_energy_with_fermi_level_in_mid_gap_eV": null}, "ground_state": {"method": "r²SCAN+rVV10", "program": "our DFT code", "energy_above_hull_meV_per_atom": 48, "magnetic_order": "none"}, "notes_on_the_results": {"notes": ["The band edges are HSE06's, by our DFT code, 2.9 eV apart. Aligned by the mean electrostatic potential, HSE06's valence-band top lies 0.30 eV below r²SCAN+rVV10's, and its conduction-band bottom 0.03 eV above r²SCAN+rVV10's, whose gap is 2.53 eV with the supercell's settings. These values leave out spin–orbit coupling, which narrows the ground state's gap by 0.05 eV. Unless it is said below, a deep level stays put while those edges move, so its depth changes by that edge's shift.", "The defect's levels aren't settled, since at a charge of +1 the whole cell rearranged. Started from the same rearrangement, the perfect supercell gains nothing that matters in PBEsol, so the rearrangement is the defect's own, and reaches too far for this cell.", "The study goes on without counting those runs of the defect, so none of the numbers below is settled. That leaves no calculated state at a charge of +1, though one there may be stable. It may lie far lower, so any formation energy below may be far too high, and any charge beyond those that were calculated is a guess. As the Fermi level rises through the gap, the defect's charge goes from 0 to −1. (0/−1) lies 0.52 eV above the valence-band top and 2.34 eV below the conduction-band bottom: its hole traps itself on a pair of Te that were 4.25 Å apart, though it is at the point of spreading. That comes from the closed shell's own orbital, counted from the band edge, which avoids the self-interaction that spreads such a carrier. This level moves with that edge, so HSE06's shift is no part of its depth.", "At a charge of −1, it has 4 Mg at 2.04 Å, where Te had 4 Mg at 2.74 Å, and 4 Mg atoms have moved 0.7 Å towards the defect's site. At a charge of 0 the defect has the trapped hole. It is shared by two Te, which close from 4.25 to 3.48 Å and hold 40% of its orbital each.", "Formation energy, not settled: 1.13 eV with the Fermi level in mid-gap (2.04 eV at the valence-band top and −0.30 eV at the conduction-band bottom), under the conditions of growth that favour the defect most, with chemical potentials, counted from the elements at 0 K, of −1.03 eV for N and −1.14 eV for Te, in equilibrium with N₂ gas at 1000 K and 1 bar, solid MgTe from the Materials Project and solid Mg₃N₂ from the Materials Project. Where the energy is below zero, the defect would form until it had moved the Fermi level. These energies put the crystal 48 meV per atom above its competing phases of other formulas, so it is taken as level with them, which narrows the chemical potentials' range or fixes them.", "At a charge of 0 the defect can capture an electron from the conduction-band bottom, which frees 2.34 eV. Its luminescence isn't settled, since its levels aren't, so these numbers are only for information. The atoms then move, by 6.9 amu^½ Å in mass-weighted distance, and give 1.33 eV to phonons, so the emission peaks at 1.01 eV. Of that relaxation, 0.16 eV is the correction for the cell's size, mostly for the ions' polarisation beyond it. The motion and its forces are only those within the cell. By the forces that set off that motion, the phonons' mean energy is 24 meV, and so the Huang–Rhys factor is 57. That makes the band 0.42 eV wide at half its height in the cold, and 0.64 eV at 300 K. The two states' parabolas cross 0.19 eV up, which is the classical barrier to capture without light. Any error in HSE06's gap passes into these energies.", "At a charge of +1 at least one starting structure didn't settle, or rearranged the whole cell, and is left out.", "These further numbers aren't settled. A state at a charge of +1 isn't counted, since the whole cell rearranged. If it is counted, then by r²SCAN+rVV10's own states, at +1 and −1, without the trapped one, the uncounted state at a charge of +1 misses being stable by 1.30 eV."]}, "run_times": {"this_property": ["Our DFT code, r²SCAN single point, 2 runs (8 atoms): 8 s (50 k-points) and 14 s (196 k-points) on 4 vCPUs (AMD EPYC).", "Our DFT code, r²SCAN single point with band energies, 2 runs (8 atoms, 50 k-points): 8 s (bands at 11 k-points) and 14 s (bands at 41 k-points) on 4 vCPUs (AMD EPYC).", "Our DFT code, HSE06 single point with band energies (8 atoms, 50 k-points, bands at 3 k-points): 52 s on 16 vCPUs (AMD EPYC).", "Our DFT code, r²SCAN single point with band energies (8 atoms, 147 k-points, bands at 4 k-points): 11 s on 4 vCPUs (AMD EPYC).", "Our DFT code, r²SCAN DFPT Γ-point phonons, permittivity and Born charges with their ground state (8 atoms, 100 k-points, further k-points of its own for the field's response): 35 s on 16 vCPUs (AMD EPYC).", "pydefect, finite-size charge corrections, 18 runs: 2 to 4 s each on 4 vCPUs (AMD EPYC), summing to 50 s.", "Its runs, timed or not, include those on the perfect crystal, and any on an element, but not those behind its hull of competing phases."]}}